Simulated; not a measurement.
{"material": "amorphous SiO₂/largely crystalline HfO₂ with an oxide layer of 75% Ge and 25% Al", "family": "dipole layers between amorphous silica and largely crystalline hafnia", "design": {"dopant": "Ge", "codopant": "Al", "share": 25}, "added_cations_1e14_per_cm2": {"Al": 1.81, "Ge": 5.44}, "method": "Learned potentials made this structure. NEP89 quenched the two films, and PET-MAD relaxed them, and then, with every mass set to 25 u, melted the middle of the stack at 5000 K, held it at 3200 K for 4.5 ps, cooled it to 1400 K in 9 ps and then to 100 K, and relaxed it. r²SCAN at 500 eV (PAW, Γ point, dipole correction) then relaxed it for up to 12 steps, towards 0.12 eV/Å. Atoms tagged 0 stayed where the potentials put them, and those tagged 2 moved as one body. The undoped stacks' and crystalline oxides' values were calculated beforehand in the DFT code, with the same PAW files. A threshold shift is the vacuum step of a blank, which is the same stack with a layer of HfO₂, less this stack's.", "check_against_measurements": "This method missed its check: for six elements, differences between mean shifts were 0.32 V off, where 0.25 was allowed and predicting no change gives 0.44. That supports a large change's direction, and not its size. The other quantities are unchecked. Measured with Al alone, in other stacks: +40 mV for each 10¹⁴/cm² (Suarez-Segovia et al., IEEE Electron Device Letters), and +0.12 V for 0.56 nm of its oxide (Zheng et al., IEEE Transactions on Electron Devices, 2022). No measured shift was compared for Ge.", "limits": "There is no silicon channel, gate metal or fixed charge, and the layer was put at the interface by hand. The potentials have no explicit long-range electrostatics. PET-MAD's energies favour large dipoles more than r²SCAN's do, so it probably exaggerates differences between layers. The slab's free faces can set its gap. The melt's height is fixed by an assumed volume for each oxide, which the added thickness mostly repeats.", "note": "This is one small glass. Its step scatters from glass to glass by 0.6 to 1.2 V, depending on the layer, so only the mean of many is a prediction. A state's shares are as the DFT code divides it among the atoms, and another division would give other shares.", "zero_of_the_shifts": "The blank only adds HfO₂ to HfO₂, which should shift nothing, yet its vacuum step lies 0.26 ± 0.05 V from that of the stack with no layer, for an unknown cause. So the zero of these shifts is unsure by about that much, and those from the blank were mostly more negative than the measured ones.", "threshold_shift_of_all_cells_V": {"mean": 0.017, "standard_error": 0.077, "cells": 126, "mean_from_the_stack_with_no_layer": 0.277}, "r2SCAN": {"vacuum_step_hafnia_less_silica_eV": -1.882, "slab_gap_eV": 4.006, "highest_filled_state_shares": {"O": 0.95, "Si": 0.03, "Hf": 0.01, "Ge": 0.0, "Al": 0.01}, "lowest_empty_state_shares": {"O": 0.53, "Si": 0.0, "Hf": 0.27, "Ge": 0.17, "Al": 0.03}, "threshold_shift_V": 0.255, "largest_force_left_eV_per_angstrom": 0.075, "dopants": {"Al": {"effective_coordination_number": 3.85, "oxygen_bond_angstrom": 1.779, "share_of_its_oxygens_on_Si": 0.38, "share_of_its_oxygens_on_Hf": 0.62}, "Ge": {"effective_coordination_number": 4.02, "oxygen_bond_angstrom": 1.765, "share_of_its_oxygens_on_Si": 0.25, "share_of_its_oxygens_on_Hf": 0.5}}, "Si_O_Si_bridges": 43, "oxygens_on_one_Si": 10, "O_O_bonds": 0}, "structure_from_the_learned_potentials": {"cell_angstrom": [10.5, 10.5, 29.0], "elements": "O O O Si O Si Si Si O O O O O O Si O Si Si O O O O O O Si O Si O O Si Si Si O Si O O O Si Si O O O O O O O O Si O O O Si O Si O O O O O O Si O Si O Si O Si O Si O Si O O O O O O O Hf O O O O O O Hf Hf Hf O Hf O Hf O O Hf O O O O O O O O O O Hf O O Hf O O O O Hf O Hf Hf O O O O Hf O Hf O O Hf O O O Hf Hf O O Hf Hf Hf Hf O Hf Hf O O Hf O Ge O O Ge O O O Ge O Ge Ge Ge O O Al O O O O O Al O", "tags": "10100011111111100111100011000101010111110011101110101110000000100111000011211211212212221111122212121121122211221111222221211221111121222221222111111111111111111111111", "positions_angstrom": [[4.038, 8.002, 10.622], [4.009, 0.845, 5.736], [0.574, 9.374, 18.566], [4.506, 9.771, 5.851], [3.148, 3.468, 6.203], [2.521, 4.906, 6.8], [3.243, 4.842, 9.759], [9.299, 2.936, 9.187], [4.838, 0.691, 14.774], [0.606, 6.281, 12.669], [8.813, 2.503, 12.961], [10.486, 7.165, 16.563], [2.256, 5.716, 10.731], [9.423, 5.704, 14.628], [5.4, 2.446, 12.04], [4.399, 2.02, 8.096], [7.486, 9.611, 6.042], [4.579, 0.948, 9.404], [1.594, 0.041, 13.946], [3.26, 10.471, 9.697], [7.597, 9.258, 11.92], [7.993, 0.663, 5.901], [10.472, 0.589, 6.285], [8.596, 8.468, 5.628], [2.821, 9.023, 10.345], [8.882, 7.506, 12.773], [9.773, 7.464, 6.184], [3.448, 8.718, 5.14], [9.188, 4.302, 8.313], [1.222, 10.45, 12.401], [3.411, 1.947, 6.798], [9.568, 6.03, 13.059], [0.634, 7.739, 5.294], [1.411, 2.744, 10.844], [2.069, 1.305, 7.457], [2.174, 9.313, 11.785], [2.906, 5.115, 13.354], [9.144, 8.843, 11.744], [1.784, 5.251, 12.228], [8.324, 3.008, 10.438], [2.666, 6.396, 6.092], [0.243, 10.16, 8.681], [9.616, 8.341, 10.282], [2.739, 3.319, 10.068], [1.042, 3.805, 12.01], [9.349, 5.873, 6.111], [5.756, 10.277, 9.438], [10.413, 5.714, 15.912], [1.682, 8.211, 9.5], [8.902, 1.745, 8.179], [4.89, 2.019, 10.567], [9.834, 4.478, 6.825], [4.713, 5.351, 10.222], [8.087, 3.54, 11.937], [0.304, 2.69, 9.683], [1.863, 9.152, 6.98], [10.144, 7.732, 7.761], [6.03, 9.548, 5.269], [9.42, 3.087, 6.019], [0.948, 4.583, 6.974], [9.185, 1.55, 6.579], [3.348, 5.159, 8.157], [5.176, 6.9, 10.274], [7.209, 9.273, 7.605], [2.166, 7.961, 5.865], [6.488, 3.66, 12.07], [0.161, 8.572, 9.053], [8.768, 4.996, 12.145], [1.078, 0.036, 7.341], [4.611, 9.432, 7.448], [5.838, 8.989, 8.403], [5.655, 7.423, 8.792], [6.117, 6.121, 17.132], [6.271, 1.13, 12.426], [1.716, 4.334, 23.808], [2.364, 2.472, 15.059], [8.382, 1.125, 19.086], [4.154, 0.825, 23.858], [5.529, 2.131, 16.106], [5.751, 0.898, 20.194], [1.751, 2.587, 21.851], [0.222, 2.691, 18.39], [1.714, 0.834, 23.804], [6.967, 7.828, 23.809], [7.371, 8.338, 15.764], [5.592, 4.328, 22.335], [0.344, 4.33, 22.332], [8.26, 6.077, 23.432], [0.521, 4.35, 20.247], [7.046, 2.37, 19.638], [4.528, 7.923, 15.833], [3.428, 6.36, 20.165], [6.356, 6.921, 11.359], [4.157, 4.327, 23.859], [5.592, 0.826, 22.336], [9.405, 0.83, 23.86], [4.001, 0.944, 17.047], [1.753, 9.578, 21.85], [9.262, 9.818, 16.984], [9.408, 4.329, 23.858], [3.178, 0.926, 19.566], [8.036, 4.046, 19.588], [9.723, 2.581, 22.042], [1.168, 0.857, 16.826], [8.571, 6.702, 19.175], [8.258, 9.576, 23.434], [9.728, 9.582, 22.045], [4.475, 2.576, 22.045], [10.156, 0.759, 18.36], [3.196, 4.354, 19.896], [7.002, 6.079, 21.849], [9.726, 6.079, 22.039], [2.028, 7.734, 20.093], [2.643, 0.512, 15.525], [5.413, 5.224, 19.485], [9.567, 5.005, 19.038], [8.257, 2.578, 23.435], [4.477, 9.576, 22.042], [7.003, 9.573, 21.852], [6.967, 4.331, 23.805], [1.716, 7.827, 23.802], [4.937, 0.087, 18.558], [1.753, 6.075, 21.846], [0.906, 3.049, 16.43], [3.618, 9.055, 18.434], [4.477, 6.076, 22.042], [0.341, 0.832, 22.335], [2.584, 3.33, 17.765], [5.675, 2.851, 18.113], [4.464, 3.894, 15.842], [2.076, 9.722, 19.814], [1.909, 2.766, 19.659], [9.408, 7.827, 23.855], [6.551, 0.529, 17.142], [0.344, 7.828, 22.33], [5.595, 7.826, 22.335], [3.008, 6.076, 23.431], [3.007, 2.578, 23.434], [4.157, 7.826, 23.859], [6.607, 6.826, 19.054], [3.008, 9.575, 23.433], [7.0, 2.577, 21.852], [6.964, 0.827, 23.805], [4.298, 4.43, 17.908], [10.166, 9.953, 12.284], [6.109, 7.111, 15.657], [7.731, 0.293, 14.592], [2.041, 8.85, 16.287], [6.159, 0.065, 13.75], [6.512, 6.542, 14.054], [5.131, 7.634, 20.25], [1.273, 4.895, 15.606], [6.782, 7.825, 12.77], [7.078, 2.855, 15.193], [7.51, 9.547, 17.0], [8.43, 1.958, 14.567], [3.327, 7.918, 17.079], [5.618, 8.937, 13.52], [6.53, 8.845, 18.337], [3.424, 3.741, 14.293], [9.813, 4.71, 17.072], [9.78, 2.192, 15.603], [0.66, 0.844, 20.168], [1.488, 1.31, 11.566], [4.263, 2.798, 13.093], [0.322, 8.783, 16.927], [3.319, 6.374, 17.954]]}, "structure_after_r2SCAN": {"cell_angstrom": [10.5, 10.5, 29.0], "elements": "O O O Si O Si Si Si O O O O O O Si O Si Si O O O O O O Si O Si O O Si Si Si O Si O O O Si Si O O O O O O O O Si O O O Si O Si O O O O O O Si O Si O Si O Si O Si O Si O O O O O O O Hf O O O O O O Hf Hf Hf O Hf O Hf O O Hf O O O O O O O O O O Hf O O Hf O O O O Hf O Hf Hf O O O O Hf O Hf O O Hf O O O Hf Hf O O Hf Hf Hf Hf O Hf Hf O O Hf O Ge O O Ge O O O Ge O Ge Ge Ge O O Al O O O O O Al O", "tags": "10100011111111100111100011000101010111110011101110101110000000100111000011211211212212221111122212121121122211221111222221211221111121222221222111111111111111111111111", "positions_angstrom": [[4.026, 8.027, 10.633], [4.009, 0.845, 5.736], [0.571, 9.579, 18.583], [4.506, 9.771, 5.851], [3.148, 3.468, 6.203], [2.521, 4.906, 6.8], [3.224, 4.871, 9.758], [9.281, 2.942, 9.19], [4.848, 0.854, 14.8], [0.556, 6.339, 12.625], [8.791, 2.635, 12.952], [10.405, 7.378, 16.507], [2.202, 5.75, 10.688], [9.36, 5.827, 14.6], [5.38, 2.537, 12.019], [4.399, 2.02, 8.096], [7.486, 9.611, 6.042], [4.574, 0.952, 9.406], [1.631, 0.137, 13.961], [3.253, 10.482, 9.699], [7.605, 9.376, 11.883], [7.993, 0.663, 5.901], [10.472, 0.589, 6.285], [8.596, 8.468, 5.628], [2.806, 9.043, 10.354], [8.858, 7.609, 12.762], [9.773, 7.464, 6.184], [3.448, 8.718, 5.14], [9.188, 4.302, 8.313], [1.242, 10.5, 12.418], [3.411, 1.947, 6.798], [9.519, 6.124, 13.026], [0.634, 7.739, 5.294], [1.401, 2.787, 10.869], [2.069, 1.305, 7.457], [2.166, 9.341, 11.799], [2.893, 5.263, 13.317], [9.147, 8.93, 11.737], [1.752, 5.325, 12.204], [8.284, 3.046, 10.424], [2.666, 6.396, 6.092], [0.243, 10.16, 8.681], [9.624, 8.382, 10.294], [2.726, 3.351, 10.081], [1.058, 3.847, 12.048], [9.349, 5.873, 6.111], [5.75, 10.279, 9.439], [10.347, 5.912, 15.884], [1.678, 8.222, 9.504], [8.902, 1.745, 8.179], [4.872, 2.026, 10.573], [9.834, 4.478, 6.825], [4.684, 5.389, 10.25], [8.048, 3.633, 11.902], [0.272, 2.714, 9.733], [1.863, 9.152, 6.98], [10.144, 7.732, 7.761], [6.03, 9.548, 5.269], [9.42, 3.087, 6.019], [0.948, 4.583, 6.974], [9.185, 1.55, 6.579], [3.348, 5.159, 8.157], [5.165, 6.932, 10.28], [7.209, 9.273, 7.605], [2.166, 7.961, 5.865], [6.45, 3.766, 12.022], [0.159, 8.578, 9.053], [8.722, 5.096, 12.1], [1.078, 0.036, 7.341], [4.611, 9.432, 7.448], [5.838, 8.989, 8.403], [5.655, 7.423, 8.792], [6.104, 6.375, 17.108], [6.296, 1.27, 12.455], [1.803, 4.592, 23.812], [2.356, 2.658, 15.054], [8.403, 1.408, 19.052], [4.242, 1.083, 23.862], [5.508, 2.353, 16.088], [5.794, 1.146, 20.195], [1.838, 2.845, 21.855], [0.213, 2.939, 18.393], [1.802, 1.092, 23.808], [7.054, 8.086, 23.812], [7.325, 8.604, 15.732], [5.679, 4.586, 22.338], [0.431, 4.588, 22.336], [8.347, 6.335, 23.436], [0.565, 4.607, 20.244], [7.05, 2.615, 19.601], [4.502, 8.18, 15.824], [3.489, 6.587, 20.171], [6.347, 7.007, 11.361], [4.244, 4.585, 23.862], [5.679, 1.084, 22.339], [9.492, 1.088, 23.864], [3.999, 1.157, 17.049], [1.84, 9.836, 21.854], [9.259, 10.04, 16.999], [9.495, 4.587, 23.862], [3.208, 1.162, 19.57], [8.049, 4.284, 19.657], [9.81, 2.839, 22.046], [1.171, 1.086, 16.854], [8.602, 6.9, 19.123], [8.346, 9.834, 23.438], [9.816, 9.84, 22.048], [4.562, 2.834, 22.049], [10.175, 0.986, 18.365], [3.235, 4.588, 19.882], [7.089, 6.337, 21.853], [9.814, 6.337, 22.043], [2.088, 7.982, 20.11], [2.629, 0.706, 15.543], [5.412, 5.506, 19.443], [9.579, 5.189, 19.031], [8.344, 2.836, 23.439], [4.564, 9.834, 22.046], [7.09, 9.831, 21.855], [7.054, 4.589, 23.809], [1.804, 8.085, 23.806], [4.947, 0.322, 18.566], [1.84, 6.333, 21.85], [0.893, 3.278, 16.422], [3.637, 9.283, 18.426], [4.564, 6.334, 22.046], [0.428, 1.09, 22.339], [2.577, 3.574, 17.754], [5.677, 3.111, 18.082], [4.443, 4.111, 15.806], [2.097, 9.955, 19.804], [1.934, 3.012, 19.643], [9.496, 8.085, 23.858], [6.555, 0.798, 17.166], [0.431, 8.086, 22.334], [5.682, 8.084, 22.339], [3.095, 6.334, 23.434], [3.094, 2.836, 23.437], [4.244, 8.084, 23.862], [6.638, 7.087, 19.015], [3.095, 9.833, 23.436], [7.088, 2.835, 21.856], [7.051, 1.085, 23.809], [4.297, 4.672, 17.874], [10.181, 10.016, 12.309], [6.08, 7.364, 15.637], [7.729, 0.468, 14.632], [2.002, 9.048, 16.326], [6.159, 0.214, 13.78], [6.486, 6.737, 14.06], [5.19, 7.891, 20.251], [1.221, 5.115, 15.581], [6.76, 7.972, 12.735], [7.079, 3.039, 15.191], [7.504, 9.817, 16.957], [8.426, 2.136, 14.57], [3.317, 8.142, 17.082], [5.604, 9.107, 13.469], [6.559, 9.086, 18.307], [3.423, 3.896, 14.249], [9.772, 4.91, 17.057], [9.78, 2.379, 15.601], [0.697, 1.088, 20.165], [1.518, 1.352, 11.58], [4.236, 2.912, 13.063], [0.28, 8.972, 16.947], [3.293, 6.604, 17.953]]}, "run_times": ["melt and quench of 2 cells with the learned potential PET-MAD, 64 runs (167 atoms): 1,915 to 5,042 s each on 4 vCPUs (AMD EPYC, Intel Xeon).", "r²SCAN relaxation, 128 runs (167 atoms): 102 to 1,306 s each on 16 vCPUs (AMD EPYC, Intel Xeon).", "HSE06 single point, 4 runs (167 atoms): 376 to 426 s each on 16 vCPUs (AMD EPYC)."]}